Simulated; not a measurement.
{"formula": "Au4In", "space_group": "Imma", "property": "optical response and colour of a metal", "method": {"name": "r²SCAN", "program": "dft", "known_error": "In our tests on 21 metals, its reflectance near 633 nm missed the measured one by 4 percentage points in the median, but by 19 to 28 in copper, TiN and AuAl₂, and in an earlier test by 38 in VN."}, "notes": ["The spectrum is that of independent particles, without local fields or spin–orbit coupling. The free electrons' damping isn't calculated, but taken as 0.1 eV. The transitions between bands are smeared by 0.1 eV, and their lifetimes, which would smooth peaks and dips, are left out.", "A reflectance is a flat surface's at normal incidence, and the colour is that of its mirror reflection in daylight. They and ε are means over polarisations. The film is free-standing and has that mean ε, and the sunlight is AM1.5G. The sphere is far smaller than the wavelength, and a value for a range is a mean over photon energy.", "r²SCAN puts the filled d bands of Au too high, so any transitions from them begin too low, in a true metal by some tenths of an eV.", "The lowest plasmon is taken as the first energy at which ε₁ rises through zero with an ε₂ under 2, or under 5 if that zero is sharp."], "caution": "The crystal's structure or ground state is in some doubt; see the notes after the results.", "values": {"unscreened_plasma_energy_of_free_electrons_eV": 6.87, "least_unscreened_plasma_energy_over_polarisations_eV": 5.67, "polarisation_of_plasmon_and_onset": "along a", "lowest_plasmon_eV": null, "interband_onset_eV": null, "reflectance_percent": {"450 nm": 66, "550 nm": 69, "633 nm": 73, "650 nm": 73}, "permittivity_at_633_nm": {"ε1": -16, "ε2": 16}, "interband_ε2": {"0.5 eV": 66, "0.75 eV": 55, "1 eV": 43, "1.25 eV": 24, "1.5 eV": 20, "2 eV": 15, "3 eV": 7.2, "5 eV": 5.0}, "plasmonic_quality_−ε1/ε2_at_633_nm": 0.96, "colour_CIELAB": {"L*": 87, "a*": 1, "b*": 3, "C*": 4}, "sunlight_absorbed_by_an_opaque_piece_percent": 24, "daylight_through_a_10_nm_film_percent": 27, "width_of_hyperbolic_range_eV": 0.0, "absorption_of_a_small_sphere_in_water_um2_per_um3": {"400 to 700 nm": 19, "700 to 1350 nm": 2.9}, "mean_interband_ε2_from_800_to_2500_nm": 40}, "structure": {"cell": {"a": 4.205, "b": 5.861, "c": 15.078}, "sites": [["Au", "4a", 0, 0, 0], ["Au", "4e", 0, 0.25, 0.407], ["Au", "8h", 0, 0.0084, 0.1897], ["In", "4e", 0, 0.25, 0.6106]], "relaxed_in": "r²SCAN", "starting_structure": "a calculated one from the Alexandria database"}, "ground_state": {"method": "r²SCAN", "program": "dft", "energy_above_hull_meV_per_atom": 18, "magnetic_order": "none"}, "notes_on_the_results": {"notes": ["The free electrons' plasma energy is 6.87 eV (7.6 along a, 7.1 along b and 5.7 along c). The plasmon is given for light polarised along a, where the crystal conducts best. That polarisation's ε₁ first rises through zero at 5.16 eV, but with an ε₂ of 4.9 that is too damped to count as a plasmon. With such a loss a zero counts only if its width is under a fifth of its energy, and this one's width is more than that energy. That polarisation has no plasmon up to 23 eV.", "For light polarised along a, the ε₂ of the transitions between bands is already over 1 at 0.3 eV, the lowest energy that is looked at, so no onset is given.", "At 633 nm, depending on the polarisation, it reflects 74% along a, 71% along b and 73% along c, a contrast of 2 points by the unrounded values.", "The absorption of a small sphere of it in water has no strong, clear peak between 0.5 and 5 eV, but rises to 80 μm² per μm³ by 5 eV. The sphere's plasmon needs ε₁ near −3.5 and a small ε₂.", "From 5.16 eV to 6.41 eV, ε₁ is negative for one polarisation and positive for another. But to count as hyperbolic it has to be larger in size than ε₂ in both, and no such range is 0.05 eV wide. Within that stretch it comes nearest at 5.80 eV, where ε is 0.46 + 5.0i along a, −0.42 + 4.5i along b and −0.15 + 4.6i along c.", "The remaining notes are on the crystal's structure and ground state.", "Another structure of this formula, one from Alexandria in space group P-1, lies 15 meV per atom below the crystal."]}, "run_times": {"this_property": ["r²SCAN single point with independent-particle optics (10 atoms, 320 k-points, 160-point k-mesh for the optics, 146 bands, k·p interpolation between the k-points): 4.4 min on 4 vCPUs (Intel Xeon)."]}}